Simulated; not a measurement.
{"formula": "VMo2Te6", "space_group": "C2/m", "property": "altermagnetism and spin splitting", "method": {"name": "r²SCAN+rVV10", "program": "dft", "known_error": "Its classing of a given order agreed with a second analysis for all 137 antiferromagnets in our tests, so it is as sure as the calculated order and structure."}, "notes": ["The values leave out spin–orbit coupling.", "The remaining notes are on the crystal's structure and ground state.", "r²SCAN+rVV10 can give a metal moments that are too large, or that the real one lacks, and can choose the wrong order."], "values": {"is_altermagnet": false, "largest_spin_moment_within_a_sphere_μB": 1.9}, "structure": {"cell": {"a": 17.554, "b": 3.441, "c": 8.172, "beta": 107.07}, "sites": [["V", "2a", 0, 0, 0], ["Mo", "4i", 0.3105, 0, 0.6098], ["Te", "4i", 0.1571, 0, 0.6128], ["Te", "4i", 0.1654, 0, 0.1074], ["Te", "4i", 0.482, 0, 0.7356]], "relaxed_in": "r²SCAN+rVV10", "starting_structure": "a calculated one from the Alexandria database"}, "ground_state": {"method": "r²SCAN+rVV10", "program": "dft", "energy_above_hull_meV_per_atom": 81, "magnetic_order": "antiferromagnetic"}, "notes_on_the_results": {"notes": ["In the calculated order, spins are parallel out to 8.87 Å, and opposed in all of the V–V pairs at 8.94 Å and in all at 10.18 Å. The real crystal's pattern can be another.", "It isn't an altermagnet, since a translation takes one spin's atoms to the other's, which makes the two spins' bands the same at every k-point. None of the orders that were searched is one."]}}